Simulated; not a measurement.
{"formula": "Bi2Se3", "space_group": "R-3m", "property": "a dopant's or impurity's charge states, levels and formation energy", "of": {"defect": "P on Bi's site"}, "series": ["Guests on Bi's site in Bi2Se3 (R-3m)", "P on Bi's site in different crystals"], "results": {"r²SCAN+rVV10": {"method": {"name": "r²SCAN+rVV10 supercell at one k-point, searched from several starting structures in PBEsol, corrected for its size, and set against HSE06's band edges, with the energies of the states that are stable or nearly so from a larger supercell of 95 atoms at four k-points", "program": "VASP 6.6.1 for the supercells and the alignment of the band edges, and our DFT code for the host's permittivities, gap in HSE06 and competing phases, with our own scripts for the search, the relaxations and the size correction", "known_error": "As it's run here, against 16 measured levels of s and p elements on a site (12 in Si or Ge), this method was 0.09 eV off on average, or 7% of the gap (34% at worst), where guessing mid-gap is 31% off. That passed our mark. It gave no value for 2 more. For impurities of all sorts it missed our pass mark in Ge, since it lacked over a fifth of the levels and it often mistook the change from one guest to another: 29 levels were 24% of the gap off on average, and mostly too high. The tests of the method as it's run here weren't blind: the calculation, and our rules for which values count, were refined after results on those cases had been seen, though nothing was fitted to them. Formation energies were checked only for 8 interstitial 3d metals in Si, and were 0.43 eV (16%) from measured ones on average, and mostly too low.", "formation_energies": "They are VASP's, all lowered by 0.02 eV, which is our DFT code's difference from it on single points at a charge of 0, each with its own elements. That is because VASP's PAW files here are lighter."}, "values": {"host_band_gap_in_HSE06_eV": 0.81, "stable_charges": [0], "transition_levels": [], "formation_energy_with_fermi_level_at_valence_band_top_eV": {"+2": 0.68, "0": 0.52}, "formation_energy_with_fermi_level_in_mid_gap_eV": 0.52, "growth_for_these_energies": {"favours_the_defect": "most", "chemical_potentials_from_elements_at_0_K_eV": {"P": 0.0, "Bi": -0.78}, "in_equilibrium_with": ["elemental P", "solid Bi₄(P₂Se₆)₃ from the Materials Project"]}}, "bader_charges": {"method": "Bader's partition of r²SCAN+rVV10's density in our DFT code, on VASP's structures and spins, in units of e. They are usually much smaller than formal charges.", "by_the_cell's_charge": {"0": {"guest": 0.42, "atom_that_it_replaces": 1.11, "nearest_neighbours": [{"element": "Se", "count": 3, "mean_charge": -0.48, "in_the_perfect_crystal": -0.66}]}}}, "second_code": {"method": "Our DFT code repeated the stable states in r²SCAN+rVV10 as single points on VASP's structures and spins, with its own PAW files and its own energies of the elements. It then searched each for a lower electronic state, with the spin free and the atoms held. The structures, the band edges, any change in a larger supercell and any hydrogen-like estimate are taken from the first calculation, so those aren't checked.", "formation_energy_from_the_elements_in_mid_gap": {"VASP_eV": 1.32, "dft_eV": 1.3, "difference_as_percent": -1.4}, "search_by_charge": {"0": "It found no state more than 0.05 eV lower."}}}, "HSE06": {"method": {"name": "HSE06 supercell at one k-point, with the atoms relaxed from where r²SCAN+rVV10 left them after a search in PBEsol, and corrected for its size, with r²SCAN+rVV10's changes of energy in a larger supercell of 95 atoms at four k-points", "program": "Our DFT code, after the semilocal runs in VASP 6.6.1, with our own scripts for the search, the relaxations and the size correction", "known_error": "As it's run here, against 18 measured levels of s and p elements on a site (13 in Si or Ge), this method was 0.08 eV off on average, or 9% of the gap (36% at worst), and mostly too high, where guessing mid-gap is 32% off. That passed our mark. For impurities of all sorts it missed our pass mark in Ge, since it lacked over a fifth of the levels and it often mistook the change from one guest to another: 30 levels were 24% of the gap off on average, and mostly too high. The tests of the method as it's run here weren't blind: the calculation, and our rules for which values count, were refined after results on those cases had been seen, though nothing was fitted to them."}, "values": {"host_band_gap_eV": 0.84, "stable_charges": [2, 0], "further_charges_may_be_stable": true, "transition_levels": [{"charges": "+2/0", "above_valence_band_eV": 0.08, "below_conduction_band_eV": 0.76}]}}, "DD-RSH-CAM": {"method": {"name": "DD-RSH-CAM supercell at one k-point, with the atoms relaxed from where r²SCAN+rVV10 left them after a search in PBEsol, and corrected for its size, with r²SCAN+rVV10's changes of energy in a larger supercell of 95 atoms at four k-points", "program": "Our DFT code, after the semilocal runs in VASP 6.6.1, with our own scripts for the search, the relaxations and the size correction", "known_error": "As it's run here, against 16 measured levels of s and p elements on a site (13 in Si or Ge), this method was 0.10 eV off on average, or 10% of the gap (42% at worst), and mostly too high, where guessing mid-gap is 31% off. That passed our mark. It gave no value for 2 more. For impurities of all sorts it missed our pass mark in Ge, since it lacked over a fifth of the levels and it often mistook the change from one guest to another: 30 levels were 23% of the gap off on average, and mostly too high. The tests of the method as it's run here weren't blind: the calculation, and our rules for which values count, were refined after results on those cases had been seen, though nothing was fitted to them."}, "values": {"host_band_gap_eV": 0.75, "stable_charges": [0], "transition_levels": []}}}, "agreement": "The functionals r²SCAN+rVV10, HSE06 and DD-RSH-CAM disagree on whether this defect can turn positive (a donor level): in r²SCAN+rVV10 and DD-RSH-CAM it is stable at a charge of 0; in HSE06 at +2 and 0. A level counts here however deep it is, and needn't dope the crystal. Further charges may be stable in HSE06. No level has a value in two of them. These results aren't independent: the hybrids start from r²SCAN+rVV10's structures and spins, or from each other's, and try no other charge, and r²SCAN+rVV10 takes HSE06's band edges.", "formation_energy_from_the_elements_in_mid_gap": {"about": "The guest comes from its element at 0 K, and any atom that it replaces returns to its own, so no compound limits their chemical potentials. The Fermi level is in the middle of HSE06's gap, and each method has its own lowest charge there. The elements have r²SCAN's structures and magnetic orders in each method, but for weak moments and moves worth under 0.05 eV, and any change that r²SCAN found in a larger supercell is added in each. Unless it's noted otherwise, the r²SCAN and rev-vdW-DF2 values are VASP's, shifted by our DFT code's difference from it on single points in r²SCAN. The HSE06 value comes from the same code and supercells as its levels, with no dispersion forces. The rev-vdW-DF2 value comes from single points in VASP on r²SCAN's structures and spins, at each charge within 0.5 eV of the lowest in r²SCAN. HSE06's and rev-vdW-DF2's formation energies haven't been checked against measurements.", "r²SCAN+rVV10": {"program": "VASP, shifted towards our DFT code", "charge": 0, "energy_eV": 1.3}, "HSE06": {"program": "our DFT code", "charge": 0, "energy_eV": 1.14, "by_charge_with_fermi_level_at_valence_band_top_eV": {"+2": 0.97, "0": 1.14}}, "rev-vdW-DF2": {"program": "VASP, shifted towards our DFT code", "charge": 0, "energy_eV": 1.09}, "agreement": {"on_the_sign": "they agree", "spread_eV": 0.21, "spread_as_percent_of_the_mean_size": 18}}, "explaining_quantities": {"about": "These are for the first supercell, and the charges that came out stable, except those whose energy is only an estimate. Each functional relaxes from the last one's structure, and stops once it's predicted to gain under 8 meV more (16 in r²SCAN, after its first step), so distances may be a few hundredths of an Å off its own minimum, or still the last one's. One k-point can split bonds that should be equal, by as much as 6% for a soft centre in a narrow gap, and so a splitting of that size doesn't show a real distortion. A guest's move off its site may be false too. Orbitals are Kohn–Sham ones at the supercell's one k-point, which misses the band edges, and count from that functional's own valence-band top with no correction for the cell's charge, so they aren't transition levels. The nearest atoms needn't all be bonded.", "host_band_edges_on_r²SCAN+rVV10's_structure_with_the_mean_potentials_aligned": {"r²SCAN+rVV10": {"valence_band_top_eV": 0.0, "conduction_band_bottom_eV": 0.59}, "HSE06": {"valence_band_top_eV": -0.17, "conduction_band_bottom_eV": 0.64}}, "host_static_permittivity_in_r²SCAN_principal_values": [14.5, 81.7, 81.7], "r²SCAN+rVV10": {"moments_and_shares": "within VASP's atomic spheres", "nearest_atoms_of_the_replaced_atom_Å": {"Se": [2.84, 2.85, 2.86, 3.07, 3.07, 3.07]}, "by_charge": {"0": {"nearest_atoms_Å": {"Se": [2.35, 2.35, 2.36, 3.26, 3.27, 3.28]}, "guest_off_its_site_Å": 0.26, "largest_move_of_a_host_atom_Å": 0.39, "the_cell's_moment_μB": 0, "highest_filled_orbital": {"eV": -0.29, "percent_on_the_guest": 5}, "lowest_empty_orbital": {"eV": 1.07, "percent_on_the_guest": 2}}}}, "HSE06": {"moments_and_shares": "Hirshfeld's and Voronoi's, in our DFT code", "nearest_atoms_of_the_replaced_atom_Å": {"Se": [2.84, 2.84, 2.85, 3.06, 3.06, 3.07]}, "by_charge": {"+2": {"nearest_atoms_Å": {"Se": [2.2, 2.22, 2.24, 2.25], "Bi": [3.76, 3.77]}, "guest_off_its_site_Å": 0.84, "largest_move_of_a_host_atom_Å": 0.97, "the_cell's_moment_μB": 0, "highest_filled_orbital": {"eV": -0.3, "percent_on_the_guest": 1}, "lowest_empty_orbital": {"eV": 1.3, "percent_on_the_guest": 5}}, "0": {"nearest_atoms_Å": {"Se": [2.32, 2.32, 2.33, 3.28, 3.29, 3.31]}, "guest_off_its_site_Å": 0.26, "largest_move_of_a_host_atom_Å": 0.4, "the_cell's_moment_μB": 0, "highest_filled_orbital": {"eV": -0.28, "percent_on_the_guest": 7}, "lowest_empty_orbital": {"eV": 1.35, "percent_on_the_guest": 2}}}}, "DD-RSH-CAM": {"moments_and_shares": "Hirshfeld's and Voronoi's, in our DFT code", "nearest_atoms_of_the_replaced_atom_Å": {"Se": [2.84, 2.84, 2.85, 3.07, 3.07, 3.07]}, "by_charge": {"0": {"nearest_atoms_Å": {"Se": [2.33, 2.33, 2.34, 3.27, 3.28, 3.29]}, "guest_off_its_site_Å": 0.25, "largest_move_of_a_host_atom_Å": 0.4, "the_cell's_moment_μB": 0, "highest_filled_orbital": {"eV": -0.33, "percent_on_the_guest": 5}, "lowest_empty_orbital": {"eV": 1.24, "percent_on_the_guest": 2}}}}}, "structure": {"host": {"relaxed_in": "r²SCAN+rVV10", "relaxed_by": "our DFT code", "cell": {"a": 4.145, "c": 29.28}, "sites": [["Bi", "6c", 0, 0, 0.3994], ["Se", "3a", 0, 0, 0], ["Se", "6c", 0, 0, 0.2143]], "starting_structure": "a measured one from the Crystallography Open Database"}, "defect_in_r²SCAN+rVV10": {"supercell_vectors_Å": [[-10.362, 3.589, 0.0], [-4.145, -4.786, -9.76], [-6.217, -5.982, 9.76]], "the_16_nearest_atoms_from_the_guest_by_charge_Å": {"0": [["Se", -1.75, -1.0, 1.2], ["Se", 1.76, -1.0, 1.19], ["Se", 0.0, 2.04, 1.19], ["Se", 0.01, -2.42, -2.19], ["Se", 2.08, 1.21, -2.21], ["Se", -2.08, 1.22, -2.22], ["Bi", -2.0, -3.56, -0.3], ["Bi", -2.1, 3.51, -0.29], ["Bi", 4.09, 0.05, -0.3], ["Bi", 2.1, 3.53, -0.32], ["Bi", 2.03, -3.58, -0.29], ["Bi", -4.12, 0.04, -0.29], ["Bi", -2.07, -1.2, -4.08], ["Bi", -0.01, 2.4, -4.11], ["Se", 0.02, -2.4, 4.11], ["Se", 2.07, 1.2, 4.12]]}}}, "notes": {"on all the methods": ["Charges from +2 to −2 were calculated, in a supercell of 50 atoms whose images lie 11.0 Å apart. There, at one mean-value k-point, away from Γ, VASP relaxed 44 defect structures with PBEsol, and then, with r²SCAN+rVV10, the best at each charge that the defect held. A relaxation stops, often at its first step in the second functional, once it is predicted to gain under 4 meV more in the first or 8 meV in the second (16 after its first step), and that gain is counted. One that runs out of steps may have up to 50 meV left. The size correction (after Kumagai and Oba) uses a static permittivity of 15 to 82 by axis. Of the structures in PBEsol, 16 began from random distortions, at charges of +2 and 0, and one of these came to no usable end. Where PBEsol left other forms near the best there, the lowest few were relaxed in r²SCAN+rVV10 too. Last, one in PBEsol began from the best structure of a nearby charge. That stage found no clearly lower state that is counted.", "An electron that might trap itself beside it wasn't sought.", "Only the nearest neighbours are listed, so longer bonds may be left out.", "Every value leaves out spin–orbit coupling, which in r²SCAN+rVV10 narrows the host's gap by 0.55 eV (91%).", "The host was relaxed with its symmetry kept. On a coarser k-mesh that both codes took, VASP's gap with the supercell's PAW files differs from our DFT code's in HSE06 by +0.001 eV (+0.1%), and in DD-RSH-CAM by +0.022 eV (+3.0%).", "DD-RSH-CAM's share of exact exchange comes from the electronic permittivity in r²SCAN, and wasn't made self-consistent. Fitted to the screening in the random-phase approximation on r²SCAN's bands, its inverse range is 1.19 Å⁻¹.", "Spin–orbit coupling closes the host's gap in r²SCAN, or nearly does, and may invert its bands, so that gap's change may understate how far the edges move.", "The search can still miss a lower structure. In 91 settled defects of a random sample, twelve further random starting structures at each charge that they held lowered the least energy at some Fermi level by over 0.1 eV in 11, in r²SCAN's first supercell. The median of those falls was 0.4 eV (17% of the gap), and the largest 1.9 eV. Counting unstable charges too, 27 of 424 states fell by over 0.1 eV. This record's values include no such further random structures.", "To scale any error here, 0.1 eV is 12% of this crystal's gap in HSE06. The tests and other runs of ours that the methods' notes cite mostly used earlier builds of the programs."], "on r²SCAN+rVV10": ["Aligned by the mean electrostatic potential, HSE06's valence-band top lies 0.17 eV below r²SCAN+rVV10's, and its conduction-band bottom 0.05 eV above r²SCAN+rVV10's, whose gap is 0.59 eV with the supercell's settings. Unless it is said below, a deep level stays put while those edges move, so its depth changes by that edge's shift.", "With r²SCAN+rVV10, VASP also relaxed the states that are stable or nearly so in a larger supercell, of 95 atoms whose images lie 14.3 Å apart, and corrected them likewise. That changed their energies by +0.20 eV at +2 and +0.04 eV at 0. In that cell they and the perfect crystal were last relaxed with four k-points in place of one, which by itself changed their energies by up to 0.22 eV. The results include those changes, while the structures are the first cell's. Any other charge takes the change of the nearest one that was repeated. Counting from the valence-band top, the first cell alone gave no level in the gap.", "The defect is neutral at every Fermi level, with no level in the gap. No positive state was found to be stable in the gap (though the crossing (+2/0) lies only 0.08 eV inside the valence band).", "At a charge of 0, it has 5 Se at 2.35 to 3.27 Å, where Bi had 6 Se at 2.85 to 3.08 Å (of which 1 Se is now 3.28 Å away), and lies 0.3 Å off the site.", "At a charge of +2 it or the atoms near it can rearrange, but the best such structure that was found misses being stable by 0.16 eV where it comes nearest: it has 4 Se at 2.22 to 2.28 Å, where Bi had 6 Se at 2.85 to 3.08 Å (of which 2 Se are now 3.88 Å away), and lies 0.8 Å off the site, and 2 Se atoms have moved 0.9 Å towards the defect's site.", "The chemical potentials rest on energies at 0 K in r²SCAN+rVV10, by our DFT code, of the elements, the host and any competing phases, each relaxed within its symmetry and searched for lower magnetic states in small cells. Those phases were picked from lists of known and predicted crystals by earlier calculations and learned potentials' estimates, so one may have been missed. Unmeasured cells that seem to be only the host with a little of the guest weren't counted."], "on HSE06": ["Our DFT code then relaxed the perfect cell and two of the defect's structures in HSE06, on the same lattice but without dispersion forces. The perfect cell's atoms moved by up to 0.03 Å, which gained 0.04 eV, and the defect's structures were given the same moves beforehand. The valence-band top and the gap of 0.84 eV are HSE06's by our DFT code for the crystal's own cell, whose atoms were relaxed likewise, but on a k-mesh and with its symmetry kept. That widened the gap by 0.03 eV.", "At each structure's end our DFT code searched for a lower electronic state, with the net spin free. The atoms were held in that search, so it can miss a state that is lower only once they have moved. For the states that count it found none more than 0.03 eV lower.", "With r²SCAN+rVV10, VASP also relaxed the states that are stable or nearly so in a larger supercell, of 95 atoms whose images lie 14.3 Å apart, and corrected them likewise. That changed their energies by +0.20 eV at +2 and +0.04 eV at 0. In that cell they and the perfect crystal were last relaxed with four k-points in place of one, which by itself changed their energies by up to 0.22 eV. HSE06 wasn't run in that cell, and its energies at those charges are given the same changes. Any other charge takes the change of the nearest one that was repeated.", "As the Fermi level rises through the gap, the defect's charge goes from +2 to 0. (+2/0) lies 0.08 eV above the valence-band top and 0.76 eV below the conduction-band bottom. It takes more than one electron at once, and there the charge +1 lies at most 0.08 eV higher (which is what a free hole adds to the charge of 0), so the size of any negative U isn't known. No negative state was found to be stable in the gap.", "Counting from the valence-band top, the study from r²SCAN+rVV10's energies, in HSE06's gap of 0.81 eV on r²SCAN's structure, has no level in the gap.", "At a charge of 0, it has 3 Se at 2.33 Å, where Bi had 6 Se at 2.84 to 3.07 Å (of which 3 Se are now 3.30 Å away), and lies 0.3 Å off the site. At a charge of +2, it has 4 Se at 2.20 to 2.25 Å, where Bi had 6 Se at 2.84 to 3.07 Å (of which 2 Se are now 3.89 Å away), and lies 0.8 Å off the site, and 2 Se atoms have moved 0.9 to 1.0 Å towards the defect's site.", "The defect's own relaxation in HSE06 gained 0.04 eV at +2 and 0.03 eV at 0.", "That near the valence-band top, and at so high a charge, (+2/0) may not lie in the gap at all, given the error of the correction for the cell's size."], "on DD-RSH-CAM": ["Our DFT code then relaxed the perfect cell and two of the defect's structures in DD-RSH-CAM, on the same lattice but without dispersion forces. The perfect cell's atoms moved by up to 0.01 Å, which gained 0.01 eV, and the defect's structures were given the same moves beforehand. The valence-band top and the gap of 0.75 eV are DD-RSH-CAM's by our DFT code for the crystal's own cell, whose atoms were relaxed likewise, but on a k-mesh and with its symmetry kept. That widened the gap by 0.02 eV. DD-RSH-CAM's share of exact exchange falls from 100% at short range to 6% at long range, which is the inverse of the crystal's electronic permittivity, and is half way between at 0.4 Å.", "At each structure's end our DFT code searched for a lower electronic state, with the net spin free. The atoms were held in that search, so it can miss a state that is lower only once they have moved. For the states that count it found none more than 0.03 eV lower.", "With r²SCAN+rVV10, VASP also relaxed the states that are stable or nearly so in a larger supercell, of 95 atoms whose images lie 14.3 Å apart, and corrected them likewise. That changed their energies by +0.20 eV at +2 and +0.04 eV at 0. In that cell they and the perfect crystal were last relaxed with four k-points in place of one, which by itself changed their energies by up to 0.22 eV. DD-RSH-CAM wasn't run in that cell, and its energies at those charges are given the same changes. Any other charge takes the change of the nearest one that was repeated.", "The defect is neutral at every Fermi level, with no level found in the gap. No positive state was found to be stable in the gap (though the crossing (+2/0) lies only 0.03 eV inside the valence band). No negative state was found to be stable in the gap.", "Counting from the valence-band top, the study from r²SCAN+rVV10's energies, in HSE06's gap of 0.8 eV, has no level in the gap.", "At a charge of 0, it has 4 Se at 2.33 to 3.27 Å, where Bi had 6 Se at 2.85 to 3.08 Å (of which 2 Se are now 3.29 Å away).", "At a charge of +2 it can rearrange, but the best such structure that was found misses being stable by 0.07 eV where it comes nearest: it has 4 Se at 2.20 to 2.25 Å, where Bi had 6 Se at 2.85 to 3.08 Å (of which 2 Se are now 3.90 Å away), and lies 0.8 Å off the site, and 2 Se atoms have moved 0.9 to 1.0 Å towards the defect's site.", "The defect's own relaxation in DD-RSH-CAM gained 0.03 eV at +2 and 0.02 eV at 0."]}, "run_times": ["HSE06 single point, with a search for lower states, in our DFT code (50 atoms): 181 s on 8 vCPUs (AMD EPYC).", "HSE06 relaxation, with a search for lower states, in our DFT code, 3 runs (50 atoms): 203 to 539 s each on 8 vCPUs (AMD EPYC, Intel Xeon).", "HSE06 band edges of the host in our DFT code (5 atoms): 5 s on 16 vCPUs (AMD EPYC).", "HSE06 relaxation of the host's own cell in our DFT code (5 atoms): 45 s on 8 vCPUs (Intel Xeon).", "HSE06 band edges of the host in our DFT code (5 atoms): 14 s on 8 vCPUs (AMD EPYC).", "DD-RSH-CAM single point, with a search for lower states, in our DFT code (50 atoms): 342 s on 8 vCPUs (AMD EPYC).", "DD-RSH-CAM relaxation, with a search for lower states, in our DFT code, 3 runs (50 atoms): 187 to 471 s each on 8 vCPUs (AMD EPYC).", "DD-RSH-CAM band edges of the host in our DFT code, 2 runs (5 atoms): 8 to 17 s each on 16 vCPUs (AMD EPYC, Intel Xeon).", "DD-RSH-CAM relaxation of the host's own cell in our DFT code (5 atoms): 32 s on 8 vCPUs (AMD EPYC).", "HSE06 single point of a reference in our DFT code, 2 runs (2 to 4 atoms): 9 to 16 s each on 8 vCPUs (AMD EPYC).", "r²SCAN+rVV10 single point, with a search for lower states, in our DFT code, 2 runs (50 atoms): 80 to 154 s each on 8 vCPUs (AMD EPYC, Intel Xeon).", "r²SCAN+rVV10 single point of a reference in our DFT code, 2 runs (2 to 4 atoms): 10 to 14 s each on 8 vCPUs (Intel Xeon)."]}